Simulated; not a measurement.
{"film": "amorphous In–Zn oxide (In:Zn = 1:1)", "defect": "an oxygen vacancy", "method": "Plane-wave PAW DFT in VASP 6.6.1, with the potentials In_d, Ga_d_GW, Zn, O and H, at 450 eV, in a periodic amorphous cell of about 72 metal atoms, made self-consistent at the one k-point (¼, ¼, ¼). Each run begins with a rough one in PBEsol, which in a charged cell gives a BRMIX warning, as it starts from neutral atoms. Every run is a single point at a structure that r²SCAN relaxed in our DFT code, in a cell that a learned potential had quenched. A defect's structure is a minimum from a search about one site. It needn't be the lowest there, nor its charge the stable one. The cell has one defect for about 100 O, and a uniform background cancels any charge. Its O are matched to the perfect film's by the least movement, which also names any vacant site, and a distance from the defect is from the nearest of that site and its H. The O K edge is the absorption of X-rays by one O's 1s electron, in the dipole approximation, as the mean of three polarisations. The cell is made self-consistent, without spin, with a whole 1s electron or half of one taken from that O and from the cell, in the meta-GGA r²SCAN or LAK. With that density held, the empty levels are found at four special k-points. A line's energy is its level, plus the cost in total energy of the whole hole in the same functional, plus one constant for each method, which puts crystalline ZnO's highest peak at 537.6 eV, the median of seven published spectra, which span 1.1 eV. Lines are Gaussians, 1 eV wide at half height, and there are no vibrations or excitations of a second electron. Everything is for 528 to 548 eV. The edge is where the cross-section first reaches 0.25 Mb, the mean energy is weighted by it, and a peak is a maximum that stands out by 3% of the highest. An initial-state shift is the depth of r²SCAN's 1s level with no hole, less the mean in the perfect cell. For that, the levels of the half of the atoms that lie furthest from the defect are aligned with the perfect cell's. The O is the hydroxyl's, or at a vacancy the one within 4 Å whose level the vacancy changes most, up or down. It's compared with the O at the same site of the perfect film. A film's spectrum would be the mean over all its O. In, Ga and Zn count as bonded to O within 2.65, 2.35 and 2.5 Å, and to H within 2.45, 2.2 and 2.25, and H to O within 1.3.", "film's_making": "The film is modelled by 7 cubic, periodic and stoichiometric cells of 162 atoms, with no surface and no hydrogen of their own. A learned potential cooled each from a melt, at 10 K/ps from 1,900 to 700 K, at no pressure. 5 more of this film's cells were dropped for beginning to crystallise. r²SCAN relaxed the cells to zero pressure, though a cube keeps a shear stress of about 1 GPa, and aged them: it put a vacancy (neutral, and +2) or a proton at each O, or a hydride beside each metal atom, relaxed, undid that and relaxed again, and kept any form that was over 0.04 eV lower with no O–O or metal–metal bond. A wider search can still find lower ones. A sputtered or ALD film isn't made so, and its structure may differ.", "known_errors": "At three sites in r²SCAN with a whole hole, a 3×3×3 mesh in place of the four k-points changed the cross-section by 1% on average, and moved the edge and peaks by at most 0.1 eV, though a faint peak can come or go. No larger cell was tried, and no second code has repeated a spectrum.", "lab_check": "Six measured peaks of crystalline β-Ga₂O₃, In₂O₃ and Mg(OH)₂ were compared with our nearest ones. On the scale that we had fixed beforehand, from the highest peaks of ZnO and MgO, r²SCAN's with a whole hole were 1.0 eV off on average, or 30% of the peaks' spacing, which misses our bar of 15%. That matched different peaks of MgO, so after seeing the spectra we set the scale here on ZnO alone. On it the miss is 0.5 eV (15%) with a whole hole in either functional, which is no fresh test. Half a hole does as well on the oxides, but gives no separate first peak in the hydroxide. The heights weren't checked, and we found no measured spectrum of a film like these or of a defect.", "series": "O K edges: oxygen vacancies in amorphous In–Zn oxide (In:Zn = 1:1)", "cell": {"name": "cell 6, site 132", "atoms_with_no_defect": "In36 Zn36 O90", "side_Å": 12.78, "film's_density_g/cm³": 6.32}, "charge": "0", "metals_about_the_vacant_site_in_the_perfect_film": "InZn3", "atoms_within_4_Å_of_the_defect_or_described_below,_by_their_numbers_in_this_cell,_xyz_in_Å": "the vacant site: 0.00 0.00 0.00; In 31: -0.22 -1.55 1.11; Zn 63: -1.92 0.33 -0.40; Zn 45: 0.31 1.95 1.17; Zn 38: 0.13 1.16 -2.04; O 109: 0.45 2.50 -0.74; In 8: 2.85 -0.09 0.59; O 95: -1.82 1.21 -2.17; O 140: -1.23 -2.88 -0.37; O 102: -2.55 1.61 0.94; O 134: 2.29 1.86 1.17; O 128: 2.06 -1.01 2.26; O 138: -0.24 1.33 2.94; O 73: -2.30 -1.44 1.80; O 127: 3.27 0.85 -1.29; O 149: 1.14 0.40 -3.46; O 159: -3.68 -0.55 -0.67; Zn 66: -2.31 1.06 2.80; Zn 52: 2.54 2.74 -0.77; O 137: 3.28 -1.89 -0.52; O 92: 0.82 -3.54 1.36; O 132: -0.18 -2.01 3.43; In 25: 0.97 -0.15 3.86", "about_this_form": ["In r²SCAN this form's highest filled level lies over the conduction edge or within 0.3 eV of it, so in a larger cell the band may take its electrons."], "O": "atom 109", "is": "the most changed O within 4 Å", "neighbours_(and_how_many_O_each_metal_has)": "Zn at 1.89 Å (3 O), Zn at 1.99 Å (4 O), Zn at 2.10 Å (6 O), In at 2.19 Å (6 O)", "from_the_defect_Å": 2.65, "in_the_perfect_film": "Zn at 1.93 Å (4 O), Zn at 2.05 Å (5 O), Zn at 2.05 Å (6 O), In at 2.12 Å (6 O)", "moved_from_there_Å": 0.14, "initial-state_shift_in_r²SCAN_eV": 0.14, "of_which_the_change_from_the_perfect_film_eV": 0.48, "absorption_in_the_perfect_film": {"cross-section_in_Mb_at_every_0.5_eV_from_528_eV": {"r²SCAN, whole hole": "0.00 0.00 0.00 0.00 0.00 0.02 0.05 0.12 0.25 0.42 0.56 0.66 0.82 1.04 1.17 0.97 0.72 0.59 0.58 0.69 0.84 0.85 0.76 0.70 0.68 0.68 0.62 0.54 0.51 0.44 0.38 0.34 0.32 0.31 0.32 0.32 0.32 0.31 0.30 0.32 0.35", "r²SCAN, half a hole": "0.00 0.00 0.00 0.01 0.03 0.05 0.10 0.19 0.31 0.42 0.49 0.57 0.73 1.02 1.24 1.11 0.81 0.67 0.67 0.82 0.96 0.97 0.92 0.88 0.88 0.85 0.76 0.74 0.68 0.58 0.53 0.46 0.41 0.40 0.39 0.38 0.36 0.34 0.35 0.38 0.40", "LAK, whole hole": "0.00 0.00 0.00 0.00 0.01 0.02 0.06 0.13 0.26 0.41 0.55 0.67 0.84 1.04 1.12 0.89 0.67 0.55 0.56 0.67 0.82 0.82 0.72 0.67 0.65 0.65 0.60 0.52 0.49 0.43 0.38 0.35 0.32 0.32 0.32 0.32 0.32 0.31 0.30 0.32 0.35"}, "peaks_in_eV_(and_Mb)": {"r²SCAN, whole hole": "534.9 (1.17), 538.2 (0.87)", "r²SCAN, half a hole": "535.1 (1.25), 538.3 (0.98)", "LAK, whole hole": "534.9 (1.13), 538.2 (0.84)"}, "edge_eV": {"r²SCAN, whole hole": 532.01, "r²SCAN, half a hole": 531.76, "LAK, whole hole": 531.98}, "mean_energy_eV": {"r²SCAN, whole hole": 538.6, "r²SCAN, half a hole": 538.87, "LAK, whole hole": 538.6}}, "absorption_with_the_defect": {"cross-section_in_Mb_at_every_0.5_eV_from_528_eV": {"r²SCAN, whole hole": "0.00 0.00 0.00 0.00 0.01 0.03 0.07 0.17 0.35 0.55 0.65 0.66 0.75 0.89 1.04 1.04 0.80 0.61 0.55 0.62 0.72 0.73 0.67 0.64 0.58 0.54 0.54 0.54 0.54 0.49 0.40 0.37 0.37 0.37 0.38 0.36 0.35 0.35 0.34 0.35 0.38", "r²SCAN, half a hole": "0.00 0.00 0.00 0.01 0.04 0.07 0.14 0.27 0.43 0.57 0.59 0.63 0.77 0.95 1.15 1.12 0.88 0.71 0.69 0.77 0.84 0.84 0.84 0.80 0.71 0.67 0.66 0.70 0.68 0.56 0.49 0.48 0.48 0.47 0.44 0.42 0.42 0.39 0.38 0.42 0.44", "LAK, whole hole": "0.00 0.00 0.00 0.00 0.01 0.04 0.09 0.19 0.37 0.54 0.62 0.65 0.77 0.89 1.01 0.97 0.73 0.57 0.53 0.60 0.69 0.70 0.65 0.61 0.56 0.51 0.51 0.52 0.52 0.47 0.39 0.37 0.37 0.38 0.38 0.36 0.35 0.35 0.34 0.35 0.38"}, "peaks_in_eV_(and_Mb)": {"r²SCAN, whole hole": "535.2 (1.08), 538.3 (0.74)", "r²SCAN, half a hole": "535.2 (1.18), 538.1 (0.85), 541.7 (0.71)", "LAK, whole hole": "535.2 (1.03), 538.3 (0.71)"}, "edge_eV": {"r²SCAN, whole hole": 531.75, "r²SCAN, half a hole": 531.43, "LAK, whole hole": 531.68}, "mean_energy_eV": {"r²SCAN, whole hole": 538.65, "r²SCAN, half a hole": 538.79, "LAK, whole hole": 538.65}}, "change_from_the_perfect_film_eV": {"edge": {"r²SCAN, whole hole": -0.25, "r²SCAN, half a hole": -0.34, "LAK, whole hole": -0.3}, "mean energy": {"r²SCAN, whole hole": 0.05, "r²SCAN, half a hole": -0.08, "LAK, whole hole": 0.04}}, "run_times": ["r²SCAN ground state, with core levels and field gradients, in VASP, 2 runs (161 to 162 atoms): 487 to 517 s each on 16 vCPUs (Intel Xeon).", "r²SCAN single point with a core hole, and its absorption at that density, in VASP, 2 runs (161 to 162 atoms): 1,439 to 2,296 s each on 16 vCPUs (AMD EPYC, Intel Xeon).", "r²SCAN single point with half a core hole, and its absorption at that density, in VASP, 2 runs (161 to 162 atoms): 2,035 to 2,036 s each on 16 vCPUs (AMD EPYC).", "LAK single point with a core hole, and its absorption at that density, in VASP, 2 runs (161 to 162 atoms): 1,566 to 1,997 s each on 16 vCPUs (AMD EPYC, Intel Xeon).", "LAK ground state, with core levels and field gradients, in VASP, 2 runs (161 to 162 atoms): 789 to 810 s each on 16 vCPUs (Intel Xeon)."]}